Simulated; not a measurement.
{"conductor": "Rh (fcc)", "boundary": "Σ13 (001) twist boundary", "disorientation_deg": 22.6, "series": ["The resistance of grain boundaries in Rh (fcc): twist on (001)", "The resistance of the Σ13 (001) twist boundary in cubic conductors"], "method": "Landauer transmission at zero bias between two semi-infinite perfect crystals, from plane-wave PAW DFT in our DFT code, in r²SCAN, PBEsol and LAK (the meta-GGA of Lebeda, Aschebrock and Kümmel), all on one structure. The junction's potential comes from a slab of 364 atoms, with about 15 Å or more of each crystal, k-points that span 38 Å or more, a Gaussian smearing of 0.1 eV and no search for lower electronic states. Each crystal's potential comes from a bulk run of its own. The plane waves fade out smoothly around 450 eV in r²SCAN, 360 eV in PBEsol and 570 eV in LAK. The conductance per area, G, is averaged over the electrons' energies at 300 K, with the atoms at rest, and is summed over 359 inequivalent k-points in r²SCAN, which the program refined. With G₁ and G₂ the perfect crystals' ballistic conductances, the specific resistance is 1/G − (1/G₁ + 1/G₂)/2, a formula that takes the arriving electrons' directions to be randomised. 1 fΩ m² is 10⁻¹⁵ Ω m². In r²SCAN, PBEsol and LAK we left out the program's second self-consistent run, at 300 K and on refined k-points.", "structure_found_by": "The clean boundary is flat, ordered and at 0 K. 2,483 trials on interatomic potentials, ranked by the learned potential PET-MAD, proposed its forms. r²SCAN relaxed the best in a periodic bicrystal, whose boundaries are about 14 Å apart, and this is the lowest that ended soundly, or the simplest that ties with it. It was then set between two perfect crystals at r²SCAN's lattice, which were held at the offset of that bicrystal's grains, and r²SCAN relaxed the 23 Å between them again, in a slab with about 7 Å or more of each.", "tests": "On 15 ordered grain boundaries in 11 conductors, 25 Å of each crystal in the slab changed the resistance by at most 0.5%. Relaxing a region about 10 Å thicker around each of those boundaries changed its resistance by at most 2%. As a second code, SIESTA with TBtrans repeated 200 of our smaller ordered boundaries in PBEsol, on the same structures and by the same formula. Of those, 95 had a guest, and 183 were drawn at random. It gave no result on 2 more. Our DFT code's whole resistance differed from SIESTA's by a median 1.3%, and by at most 20%.", "lab_check": "This method missed its lab check. As a share of what measured polycrystals show for each boundary crossed, which is itself uncertain by up to twofold, the median resistance of clean coincidence boundaries was about 90% in Al, 20% in Cu and 20% in Ni. Against less certain measurements it was about 50% in Au and 80% in Mo. Aluminium's coherent twin resisted 9 times as much as in its one measurement, in each of two programs. Earlier studies by this method missed too, as real boundaries in bulk metals resisted more than the calculated ones.", "results": {"r²SCAN": {"specific_resistance_fOhm_m2": 0.394, "conductance_per_fOhm_m2": 1.228, "perfect_crystal's_ballistic_conductance_per_fOhm_m2": 2.38, "percent_of_channels_reflected": 48.4, "percent_that_must_reflect_for_want_of_a_channel_at_the_same_wavevector_of_this_cell": 3.0, "program's_estimate_of_the_k_sum's_error_in_the_conductance_percent": 0.7}, "PBEsol": {"specific_resistance_fOhm_m2": 0.41, "conductance_per_fOhm_m2": 1.2, "perfect_crystal's_ballistic_conductance_per_fOhm_m2": 2.36, "percent_of_channels_reflected": 49.2, "percent_that_must_reflect_for_want_of_a_channel_at_the_same_wavevector_of_this_cell": 3.0, "program's_estimate_of_the_k_sum's_error_in_the_conductance_percent": 0.8}, "LAK": {"specific_resistance_fOhm_m2": 0.379, "conductance_per_fOhm_m2": 1.256, "perfect_crystal's_ballistic_conductance_per_fOhm_m2": 2.4, "percent_of_channels_reflected": 47.6, "percent_that_must_reflect_for_want_of_a_channel_at_the_same_wavevector_of_this_cell": 2.0, "program's_estimate_of_the_k_sum's_error_in_the_conductance_percent": 0.9}}, "range_across_methods_as_percent_of_their_mean": 7.9, "resistivity_that_one_such_boundary_across_a_line_every_10_nm_would_add_uOhm_cm": {"r²SCAN": 3.94, "PBEsol": 4.1, "LAK": 3.79}, "copper_calculated_likewise": {"boundary": "Σ13 (001) twist boundary", "specific_resistance_fOhm_m2": {"r²SCAN": 0.112, "PBEsol": 0.114, "LAK": 0.11}, "this_boundary's_over_that": {"r²SCAN": 3.5, "PBEsol": 3.6, "LAK": 3.4}}, "the_boundary": {"about": "In r²SCAN, for the clean boundary in the periodic bicrystal. A bond joins atoms within 3.24 Å. An atom is disturbed if its neighbours lie, as a root mean square, over a tenth of the shortest bond from their places in either grain.", "lattice_constants_A": [3.801, 3.801, 3.801], "energy_J_m2": 1.195, "excess_volume_A3_per_A2": 0.24, "repeat's_area_A2": 93.9, "the_boundary's_plane_is": "no mirror or glide plane", "disturbed_atoms_per_nm2": 27.7, "net_bonds_missing_per_nm2": 21.3, "shortest_distances_A": {"bicrystal": {"Rh–Rh": 2.42}, "bulk": {"Rh–Rh": 2.69}}}, "its_electrons": {"method": "r²SCAN", "percent_reflected_at_0.15_eV_below_the_Fermi_level_at_it_and_0.15_eV_above": [51, 49, 47], "least_and_most_Bader_charge_e": {"between_the_crystals": {"Rh": [-0.02, 0.02]}, "in_the_lower_crystal": {"Rh": 0.0}}}, "structure": {"repeat_in_the_plane_A": [[9.6897, 0.0, 0.0], [0.0, 9.6897, 0.0]], "lower_crystal": {"fills_the_heights_below_A": 2.97, "vectors_A": [[-1.4907, 2.2361, 0.0], [-2.2361, -1.4907, 0.0], [1.8634, -0.3727, 1.9003]], "atoms_A": [["Rh", 9.131, 2.05, 5.82]]}, "atoms_between_A": [["Rh", 7.267, 2.424, 3.919], ["Rh", 5.032, 0.932, 3.919], ["Rh", 2.795, 9.134, 3.919], ["Rh", 0.558, 7.64, 3.919], ["Rh", 8.011, 6.149, 3.92], ["Rh", 5.773, 4.66, 3.919], ["Rh", 3.538, 3.166, 3.919], ["Rh", 1.3, 1.678, 3.919], ["Rh", 8.755, 0.187, 3.919], ["Rh", 6.519, 8.384, 3.919], ["Rh", 4.283, 6.897, 3.919], ["Rh", 2.05, 5.403, 3.919], ["Rh", 9.503, 3.915, 3.919], ["Rh", 9.129, 2.051, 5.816], ["Rh", 6.891, 0.56, 5.816], ["Rh", 4.655, 8.759, 5.817], ["Rh", 2.419, 7.267, 5.811], ["Rh", 0.182, 5.777, 5.814], ["Rh", 7.639, 4.287, 5.813], ["Rh", 5.401, 2.796, 5.808], ["Rh", 3.165, 1.306, 5.815], ["Rh", 0.93, 9.505, 5.809], ["Rh", 8.381, 8.015, 5.812], ["Rh", 6.147, 6.524, 5.816], ["Rh", 3.91, 5.034, 5.812], ["Rh", 1.674, 3.543, 5.817], ["Rh", 0.555, 7.642, 7.704], ["Rh", 5.772, 4.66, 7.706], ["Rh", 3.535, 3.169, 7.712], ["Rh", 2.792, 9.133, 7.714], ["Rh", 8.008, 6.151, 7.716], ["Rh", 5.026, 0.933, 7.718], ["Rh", 7.263, 2.424, 7.713], ["Rh", 8.754, 0.189, 7.713], ["Rh", 2.045, 5.405, 7.719], ["Rh", 1.301, 1.681, 7.722], ["Rh", 6.515, 8.389, 7.73], ["Rh", 4.283, 6.898, 7.722], ["Rh", 9.501, 3.913, 7.73], ["Rh", 5.392, 2.801, 9.608], ["Rh", 0.936, 9.499, 9.609], ["Rh", 2.405, 7.264, 9.612], ["Rh", 3.921, 5.035, 9.614], ["Rh", 8.389, 8.033, 9.614], ["Rh", 7.628, 4.271, 9.616], ["Rh", 0.167, 5.79, 9.618], ["Rh", 3.163, 1.311, 9.621], ["Rh", 6.881, 0.57, 9.624], ["Rh", 6.159, 6.518, 9.624], ["Rh", 9.131, 2.04, 9.627], ["Rh", 1.676, 3.554, 9.634], ["Rh", 4.645, 8.754, 9.634], ["Rh", 8.01, 6.153, 11.508], ["Rh", 2.054, 5.419, 11.512], ["Rh", 4.264, 6.888, 11.514], ["Rh", 9.485, 3.928, 11.515], ["Rh", 6.534, 8.383, 11.518], ["Rh", 1.294, 1.658, 11.527], ["Rh", 8.763, 0.18, 11.527], ["Rh", 2.768, 9.137, 11.528], ["Rh", 7.242, 2.432, 11.532], ["Rh", 3.559, 3.166, 11.533], ["Rh", 5.031, 0.957, 11.532], ["Rh", 5.767, 4.638, 11.536], ["Rh", 0.553, 7.66, 11.539], ["Rh", 1.668, 3.516, 13.302], ["Rh", 4.671, 8.783, 13.303], ["Rh", 6.089, 6.511, 13.335], ["Rh", 9.078, 2.099, 13.345], ["Rh", 6.941, 0.522, 13.368], ["Rh", 0.246, 5.781, 13.364], ["Rh", 3.157, 1.294, 13.381], ["Rh", 3.868, 5.013, 13.404], ["Rh", 7.644, 4.374, 13.408], ["Rh", 2.439, 7.318, 13.415], ["Rh", 8.373, 7.921, 13.433], ["Rh", 0.841, 9.531, 13.514], ["Rh", 5.464, 2.779, 13.564], ["Rh", 0.751, 7.626, 15.422], ["Rh", 5.374, 4.69, 15.472], ["Rh", 7.531, 3.081, 15.556], ["Rh", 3.774, 2.479, 15.569], ["Rh", 8.261, 9.223, 15.575], ["Rh", 2.345, 0.174, 15.584], ["Rh", 3.058, 6.144, 15.605], ["Rh", 8.962, 5.372, 15.618], ["Rh", 5.969, 0.942, 15.622], ["Rh", 6.825, 6.949, 15.64], ["Rh", 0.125, 1.672, 15.652], ["Rh", 1.543, 3.945, 15.682], ["Rh", 4.546, 8.368, 15.685], ["Rh", 5.661, 2.821, 17.446], ["Rh", 0.447, 9.488, 17.449], ["Rh", 2.655, 8.017, 17.453], ["Rh", 8.662, 7.282, 17.454], ["Rh", 1.184, 5.808, 17.454], ["Rh", 3.446, 4.298, 17.458], ["Rh", 4.92, 6.509, 17.459], ["Rh", 7.141, 5.031, 17.459], ["Rh", 9.37, 3.544, 17.468], ["Rh", 6.419, 8.779, 17.471], ["Rh", 1.95, 2.049, 17.471], ["Rh", 4.16, 0.581, 17.473], ["Rh", 7.894, 1.313, 17.478], ["Rh", 4.539, 8.405, 19.352], ["Rh", 1.57, 3.915, 19.352], ["Rh", 9.024, 5.421, 19.362], ["Rh", 6.774, 6.891, 19.359], ["Rh", 0.055, 1.68, 19.361], ["Rh", 6.048, 0.951, 19.368], ["Rh", 3.051, 6.162, 19.365], ["Rh", 2.294, 0.197, 19.372], ["Rh", 7.515, 3.194, 19.371], ["Rh", 8.276, 9.122, 19.37], ["Rh", 3.809, 2.426, 19.374], ["Rh", 5.278, 4.66, 19.376], ["Rh", 0.822, 7.653, 19.378], ["Rh", 9.389, 3.551, 21.256], ["Rh", 4.169, 0.567, 21.267], ["Rh", 6.403, 8.764, 21.256], ["Rh", 1.188, 5.785, 21.268], ["Rh", 1.931, 2.06, 21.264], ["Rh", 7.151, 5.041, 21.273], ["Rh", 4.913, 6.533, 21.263], ["Rh", 2.679, 8.021, 21.273], ["Rh", 8.641, 7.276, 21.273], ["Rh", 7.896, 1.313, 21.269], ["Rh", 5.659, 2.804, 21.282], ["Rh", 3.422, 4.295, 21.272], ["Rh", 0.443, 9.512, 21.279], ["Rh", 3.05, 6.158, 23.171], ["Rh", 1.559, 3.921, 23.169], ["Rh", 0.068, 1.687, 23.17], ["Rh", 8.265, 9.139, 23.173], ["Rh", 6.776, 6.904, 23.169], ["Rh", 5.285, 4.668, 23.177], ["Rh", 3.795, 2.43, 23.175], ["Rh", 2.304, 0.197, 23.173], ["Rh", 0.814, 7.649, 23.178], ["Rh", 9.013, 5.412, 23.17], ["Rh", 7.524, 3.178, 23.173], ["Rh", 6.032, 0.94, 23.172], ["Rh", 4.541, 8.395, 23.169], ["Rh", 4.914, 6.532, 25.067], ["Rh", 3.42, 4.298, 25.067], ["Rh", 1.932, 2.061, 25.067], ["Rh", 0.441, 9.513, 25.067], ["Rh", 8.638, 7.278, 25.066], ["Rh", 7.15, 5.04, 25.066], ["Rh", 5.656, 2.804, 25.067], ["Rh", 4.165, 0.566, 25.067], ["Rh", 2.677, 8.019, 25.067], ["Rh", 1.183, 5.785, 25.067], ["Rh", 9.385, 3.548, 25.067], ["Rh", 7.894, 1.313, 25.066], ["Rh", 6.401, 8.768, 25.066]], "upper_crystal": {"fills_the_heights_above_A": 26.016, "vectors_A": [[-2.2361, 1.4907, 0.0], [-1.4907, -2.2361, 0.0], [1.8634, 0.3727, 1.9003]], "atoms_A": [["Rh", 1.184, 5.786, 21.265]]}}, "run_times": ["r²SCAN relaxation between two leads, in our DFT code (260 atoms): 35 s on one H100.", "r²SCAN transmission in our DFT code (364 atoms): 847 s on one H100.", "PBEsol transmission in our DFT code (364 atoms): 774 s on one H100.", "LAK transmission in our DFT code (364 atoms): 870 s on one H100."]}